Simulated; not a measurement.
{"formula": "Bi2ZrO5", "space_group": "Pnma", "property": "band gap", "method": {"name": "HSE06, without phonons or spin–orbit coupling, but for the values that name the coupling", "program": "dft", "known_error": "In our tests on 56 compounds of Tl, Pb or Bi, HSE06 without spin–orbit coupling missed the measured gap by 0.5 eV on average, and was usually too wide."}, "notes": ["The change that spin–orbit coupling makes to the gap is from HSE06 made self-consistent with it.", "HSE06's band edges weren't searched for again with the coupling, so its gap with that may really be narrower.", "In our tests on 16 gaps under 4 eV, HSE06 with the coupling was 0.2 eV narrower than measured on average, and it can be 1 eV narrower in an ionic crystal."], "caution": "The crystal's structure or ground state is in some doubt; see the notes after the results.", "values": {"band_gap_eV": 2.41, "gap_type": "direct", "valence_top_at": "Γ", "conduction_bottom_at": "Γ", "least_direct_gap_eV": 2.41, "band_gap_with_spin_orbit_eV": 2.01, "least_direct_gap_with_spin_orbit_eV": 2.01}, "structure": {"cell": {"a": 9.943, "b": 6.845, "c": 6.28}, "sites": [["Bi", "8d", 0.1731, 0.0003, 0.0208], ["Zr", "4c", 0.4978, 0.25, 0.9387], ["O", "4c", 0.2069, 0.25, 0.6632], ["O", "4c", 0.314, 0.25, 0.1345], ["O", "4c", 0.4917, 0.25, 0.587], ["O", "8d", 0.0843, 0.0308, 0.3464]], "relaxed_in": "r²SCAN", "starting_structure": "a calculated one from the Alexandria database"}, "ground_state": {"method": "r²SCAN", "program": "dft", "energy_above_hull_meV_per_atom": 53, "band_gap_eV": 1.9, "band_gap_with_spin_orbit_eV": 1.52, "magnetic_order": "none"}, "notes_on_the_results": {"notes": ["The remaining notes are on the crystal's structure and ground state.", "The ground state's band edges weren't searched for again with spin–orbit coupling, so its gap with that may be too wide."]}, "run_times": {"this_property": ["HSE06 single point with band energies (32 atoms, 24 k-points, bands at 1 k-point): 36 s on 16 vCPUs (AMD EPYC).", "HSE06 single point (32 atoms, 8 k-points): 15 s on 16 vCPUs (AMD EPYC).", "HSE06+SOC single point (32 atoms, 8 k-points): 94 s on 16 vCPUs (AMD EPYC).", "Together these used 39 vCPU-minutes."]}}